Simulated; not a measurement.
{"material": "La3Ga4Cl", "space_group": "I4/mcm (140)", "method": "Plane-wave PAW DFT in our DFT code, on a perfect, fully ordered crystal, which may really be disordered, or stable only at another pressure or temperature. The main method, r²SCAN, relaxed it at 0 K within its space group, and searched its primitive cell for a lower electronic or magnetic state. Its Fermi surface is in r²SCAN, PBEsol, LAK (the meta-GGA of Lebeda, Aschebrock and Kümmel), HSE06 and r²SCAN with spin–orbit coupling, all from that structure and any moments, with no further search. Spin–orbit coupling is left out unless it's named. The interpolated bands were cut into sheets at a row of energies, for a thermal mean at 295 K, and Chambers's formula was summed over the electrons' semiclassical orbits on them, without magnetic breakdown. Except in any section on phonons, the scattering isn't calculated. Every state is assumed to have either the same mean free path λ or the same relaxation time, whose size then cancels from the weak-field Hall coefficient. In PBEsol and r²SCAN with spin–orbit coupling the sheets are the program's coarser ones, since the run with the usual ones failed. The Hall tensors for assumed scattering in PBEsol and r²SCAN with spin–orbit coupling, at 295 K, and any bands' parts of them, come instead from further runs, in which our own code summed the weak-field limit of Chambers's formula over the sheets' triangles, with no orbits. Those sheets were cut at the usual accuracy, though in PBEsol and r²SCAN with spin–orbit coupling without the program's optional refinement.", "definitions": "The Hall tensor R is that of E = (R B) × J, and is negative for electrons. Its mean is a third of its trace. The Hall density is 1/|eR|, from that mean, and counts the carriers only for a single round pocket. ρλ is the resistivity times an equal path, and its mean is that of the mean conductivity. The Hall mobility is the size of the mean R over the mean resistivity, so in an anisotropic metal it mixes directions. It's left out where the anisotropy is extreme, or puts it above the mobility for every choice of axes. The ballistic conductance is per area of the named plane. x lies along a, y in the plane of a and b, and z at right angles to both.", "tests": "Our tests, as shares of a Hall tensor's largest component (or of 0.5e-10 m³/C, if that is more), for assumed scattering: in the main method, finer meshes and sheets moved about 4,000 metals' tensors at 0 K by a median 0.3%, about one in 100 by over 10%, and the worst by 56%. Our own sum over the triangles stands in for the orbits where the usual sheets failed, where ρλ differs over tenfold between directions, or where the tensors at 0 and 295 K lie very far apart. In PBEsol, VASP with BoltzTraP2 repeated 131 cells of up to 8 atoms within a median 2.5% for equal paths and 5% for equal times, though a tenth were over about 20% off, and the worst 73%. The finer settings moved the mean transverse magnetoresistance at 100 T nm by a median 0.3% of itself and up to 20%, where it's over 0.001%. HSE06's k-mesh is twice as coarse as the others', and neither it nor the phonons' meshes were tested.", "lab_check": "Our Hall coefficients missed their lab check, which was fixed beforehand for equal paths. In 15 nonmagnetic compounds at room temperature, two of them silicides and none an aluminide, the main method's differed from the measured ones by a median 59%, with one sign wrong, and 5 of 14 elements' signs were wrong too. For equal times the compounds' differed by 57%, with no sign wrong. With the phonons' own scattering they differed by 39%, with no sign wrong, in the 14 that gave a value. Most of the measurements are of films or were read off figures, and three doubtful ones were left out. Other studies of three of our worst misses, which we looked for only afterwards, differ from those used by up to tenfold and lie nearer to ours, so these figures may overstate our errors up to twofold.", "doubts": ["Some of these results are doubtful; see the notes after them."], "with_the_phonons'_scattering": "Its phonons weren't calculated, so its stability is unchecked too.", "Hall_coefficient_at_295_K_for_assumed_scattering_1e-10_m3_C": {"r²SCAN": {"equal_mean_free_paths": {"field along a": -6.85, "field along c": 6.71, "mean": -2.33}, "equal_relaxation_times": {"field along a": -1.06, "field along c": 16.4, "mean": 4.77}}, "PBEsol": {"equal_mean_free_paths": {"field along a": -5.08, "field along c": 5.94, "mean": -1.4}, "equal_relaxation_times": {"field along a": -0.789, "field along c": 16.5, "mean": 4.96}}, "LAK": {"equal_mean_free_paths": {"field along a": -7.9, "field along c": 5.81, "mean": -3.33}, "equal_relaxation_times": {"field along a": -1.42, "field along c": 18.7, "mean": 5.29}}, "HSE06": {"equal_mean_free_paths": {"field along a": -8.99, "field along c": 6.38, "mean": -3.87}, "equal_relaxation_times": {"field along a": -2.33, "field along c": 22.4, "mean": 5.9}}, "r²SCAN with spin–orbit coupling": {"equal_mean_free_paths": {"field along a": -7.04, "field along c": 6.42, "mean": -2.56}, "equal_relaxation_times": {"field along a": -1.11, "field along c": 14.6, "mean": 4.14}}}, "its_mean_for_equal_paths": {"sign": "All 5 methods with a value have it negative, though they share that assumption.", "range_across_methods_1e-10_m3_C": 2.47, "as_percent_of_their_mean_size": 92.0, "equal_times_give_the_opposite_sign_in": ["r²SCAN", "PBEsol", "LAK", "HSE06", "r²SCAN with spin–orbit coupling"]}, "by_band_in_r²SCAN_for_equal_paths": {"about": "The bands near the Fermi level, upwards in energy, but for those with next to no part. Two that a screw axis sticks together on a face of the zone count as one.", "bands": [{"percent_of_the_conductivity": 0.0, "part_of_the_mean_Hall_coefficient_1e-10_m3_C": 0.007}, {"percent_of_the_conductivity": 8.9, "part_of_the_mean_Hall_coefficient_1e-10_m3_C": 5.59}, {"percent_of_the_conductivity": 34.2, "part_of_the_mean_Hall_coefficient_1e-10_m3_C": 7.64}, {"percent_of_the_conductivity": 56.9, "part_of_the_mean_Hall_coefficient_1e-10_m3_C": -15.6}]}, "magnetoresistance": {"about": "The rise of the resistivity in a field, in % and to no finer than 0.001, for equal paths. It depends only on the field times the path. A mean is over fields and currents along x, y and z. These values have no lab check.", "transverse_mean": {"r²SCAN": {"100 T nm": 3.2, "1000 T nm": 89.0}, "PBEsol": {"100 T nm": 3.1, "1000 T nm": 86.0}, "LAK": {"100 T nm": 3.3, "1000 T nm": 91.0}, "HSE06": {"100 T nm": 3.3, "1000 T nm": 94.0}, "r²SCAN with spin–orbit coupling": {"100 T nm": 3.0, "1000 T nm": 88.0}}, "longitudinal_mean": {"r²SCAN": {"100 T nm": 0.7, "1000 T nm": 11.0}, "PBEsol": {"100 T nm": 0.84, "1000 T nm": 13.0}, "LAK": {"100 T nm": 0.66, "1000 T nm": 10.0}, "HSE06": {"100 T nm": 0.74, "1000 T nm": 11.0}, "r²SCAN with spin–orbit coupling": {"100 T nm": 0.63, "1000 T nm": 10.0}}, "in_r²SCAN_at_100_T_nm": {"field along x": {"current along x": 0.86, "current along y": 1.9, "current along z": 3.8}, "field along y": {"current along x": 1.9, "current along y": 0.86, "current along z": 3.8}, "field along z": {"current along x": 3.8, "current along y": 3.8, "current along z": 0.38}}}, "Fermi_surface": {"r²SCAN": {"rho_lambda_1e-16_ohm_m2": {"along a": 39.4, "along c": 28.1, "mean": 34.8}, "mean_speed_1e5_m_s": 4.71, "ballistic_conductance_1e15_S_m2": {"(001)": 0.229, "(100)": 0.195, "(110)": 0.185, "(101)": 0.225, "(111)": 0.212}}, "PBEsol": {"rho_lambda_1e-16_ohm_m2": {"along a": 36.6, "along c": 24.6, "mean": 31.5}, "mean_speed_1e5_m_s": 4.27, "ballistic_conductance_1e15_S_m2": {"(001)": 0.257, "(100)": 0.212, "(110)": 0.203, "(101)": 0.248, "(111)": 0.234}}, "LAK": {"rho_lambda_1e-16_ohm_m2": {"along a": 41.1, "along c": 29.1, "mean": 36.2}, "mean_speed_1e5_m_s": 4.82, "ballistic_conductance_1e15_S_m2": {"(001)": 0.222, "(100)": 0.187, "(110)": 0.178, "(101)": 0.216, "(111)": 0.204}}, "HSE06": {"rho_lambda_1e-16_ohm_m2": {"along a": 41.9, "along c": 27.9, "mean": 35.9}, "mean_speed_1e5_m_s": 5.51, "ballistic_conductance_1e15_S_m2": {"(001)": 0.229, "(100)": 0.185, "(110)": 0.177, "(101)": 0.218, "(111)": 0.205}}, "r²SCAN with spin–orbit coupling": {"rho_lambda_1e-16_ohm_m2": {"along a": 39.7, "along c": 28.3, "mean": 35.0}, "mean_speed_1e5_m_s": 4.66, "ballistic_conductance_1e15_S_m2": {"(001)": 0.228, "(100)": 0.194, "(110)": 0.184, "(101)": 0.223, "(111)": 0.211}}}, "at_0_K": {"Hall_coefficient_1e-10_m3_C": {"r²SCAN": {"equal_mean_free_paths": {"field along a": -10.3, "field along c": 5.04, "mean": -5.21}, "equal_relaxation_times": {"field along a": -1.86, "field along c": 16.9, "mean": 4.4}}}, "largest_change_of_a_component_with_finer_meshes_and_sheets_in_r²SCAN": {"equal_mean_free_paths": {"1e-10_m3_C": 0.023, "percent_of_the_largest_component": 0.2}, "equal_relaxation_times": {"1e-10_m3_C": 0.047, "percent_of_the_largest_component": 0.3}}}, "copper_calculated_likewise": {"Hall_coefficient_at_295_K_1e-10_m3_C": {"with_the_phonons'_scattering": {"r²SCAN": -0.399, "PBEsol": -0.389, "RPBE": -0.477}, "equal_mean_free_paths": {"r²SCAN": -0.357, "PBEsol": -0.358, "LAK": -0.35, "HSE06": -0.375}, "equal_relaxation_times": {"r²SCAN": -0.452, "PBEsol": -0.453, "LAK": -0.444, "HSE06": -0.472}}, "transverse_magnetoresistance_at_100_T_nm_percent": {"r²SCAN": 0.027, "PBEsol": 0.027, "LAK": 0.027, "HSE06": 0.028}}, "structure_in_r²SCAN": {"conventional_cell": {"lengths_A": [8.2022, 8.2022, 11.4099], "angles_deg": [90.0, 90.0, 90.0]}, "primitive_vectors_A": [[-4.1011, 4.1011, 5.705], [4.1011, -4.1011, 5.705], [4.1011, 4.1011, -5.705]], "fractional_sites": [["La", 0.25, 0.25, 0.0], ["La", 0.75, 0.75, 0.0], ["La", 0.6605, 0.1605, 0.821], ["La", 0.3395, 0.8395, 0.179], ["La", 0.1605, 0.3395, 0.5], ["La", 0.8395, 0.6605, 0.5], ["Ga", 0.9424, 0.4424, 0.7858], ["Ga", 0.6566, 0.1566, 0.2142], ["Ga", 0.4424, 0.6566, 0.5], ["Ga", 0.1566, 0.9424, 0.5], ["Ga", 0.8434, 0.0576, 0.5], ["Ga", 0.5576, 0.3434, 0.5], ["Ga", 0.3434, 0.8434, 0.7858], ["Ga", 0.0576, 0.5576, 0.2142], ["Cl", 0.0, 0.0, 0.0], ["Cl", 0.5, 0.5, 0.0]]}, "notes_on_the_results": {"doubts": ["The mean Hall coefficient's sign depends on the scattering: r²SCAN's for equal paths is the opposite of that for equal times, and so may be wrong.", "In r²SCAN its bands' parts of the mean Hall coefficient for equal paths nearly cancel, so unequal scattering could change even its sign."]}, "run_times": ["r²SCAN relaxation of the crystal, with a search for lower electronic states, in our DFT code (16 atoms): 434 s on 32 vCPUs (AMD EPYC).", "r²SCAN Fermi sheets at 295 K, with their orbits in a magnetic field, in our DFT code (16 atoms): 663 s on 16 vCPUs (Intel Xeon).", "r²SCAN Fermi sheets at 0 K, with their orbits in a magnetic field, in our DFT code, 2 runs (16 atoms): 84 to 290 s each on 16 vCPUs (AMD EPYC 9755, Intel Xeon).", "PBEsol Fermi sheets at 295 K, with their orbits in a magnetic field, in our DFT code, in which at least one calculation stopped for want of memory: 374 s on 16 vCPUs (Intel Xeon).", "PBEsol Fermi sheets at 295 K, with their orbits in a magnetic field, in our DFT code (16 atoms): 66 s on 16 vCPUs (Intel Xeon).", "LAK Fermi sheets at 295 K, with their orbits in a magnetic field, in our DFT code (16 atoms): 588 s on 16 vCPUs (Intel Xeon).", "HSE06 Fermi sheets at 295 K, with their orbits in a magnetic field, in our DFT code (16 atoms): 607 s on 16 vCPUs (Intel Xeon).", "r²SCAN with spin–orbit coupling Fermi sheets at 295 K, with their orbits in a magnetic field, in our DFT code, in which at least one calculation stopped for want of memory: 358 s on 16 vCPUs (AMD EPYC).", "r²SCAN with spin–orbit coupling Fermi sheets at 295 K, with their orbits in a magnetic field, in our DFT code (16 atoms): 350 s on 16 vCPUs (Intel Xeon).", "PBEsol Fermi sheets at 295 K, for the sum over their triangles, in our DFT code (16 atoms): 60 s on 16 vCPUs (AMD EPYC).", "r²SCAN with spin–orbit coupling Fermi sheets at 295 K, for the sum over their triangles, in our DFT code (16 atoms): 283 s on 16 vCPUs (Intel Xeon)."]}